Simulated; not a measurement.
{"series": "Wet etching by Br₂, as an oxidant, with 3 further water molecules: AlCl₂(H₂O) bound to an element of group V", "what_changes": "the group that leaves", "about": "These values are gathered from the members' own records, and the series may have further members that aren't given here. A pair of members is compared in the methods that have both. The methods disagree on it if two put it in opposite orders, each by more than any stated margin, and it's otherwise too close to tell if one is within that margin. Signs are counted likewise. A percentage is null where the mean size is within the margin. Agreement between methods doesn't show that they're right.", "quantities": [{"quantity": "the free energy of the whole reaction with the neutral reagent, between separate molecules with no explicit water at 25 °C, in kJ/mol", "methods_and_checks": ["Each cluster is a free molecule, whose name gives the bond that breaks after a dash, or as atoms 1 and 2 of its SMILES, and one step's rate isn't a film's etch rate. The functionals' values are def2-TZVPD single points by PySCF 2.15.1, in SMD water unless another continuum is named, on B3LYP-D4's structures, which a learned potential proposed, and with B3LYP-D4's vibrations. Any CCSD(T) is Psi4 1.11's DLPNO, with MP2's correction to the basis limit and ωB97M-V's solvation. The separate reactants are the cluster alone, and the etchant with its waters, each at 1 mol/L but for water, which is pure.", "Against eight measured equilibria, ωB97M-V's net reactions are 28 kJ/mol (109%) too favourable for the four in which HF replaces a borate's OH, and 6 (47%) off on average for the rest."], "members": [{"member": "AlCl₂(H₂O)–NH₂", "note": "The form of [NH2][Al](<-[OH2])([Cl])[Cl] that is used has NH₃(Al) and OH(Al) in place of the named form's NH₂(Al) and OH₂(Al), since none was found that is clearly lower by ωB97M-V.", "ωB97M-V": 54.0, "PBE0-D3(BJ)": 54.5, "r²SCAN-D4": 55.3, "LC-ωPBE-D3(BJ)": 54.9, "CCSD(T)": 56.1, "ωB97M-V in C-PCM": 62.5}, {"member": "AlCl₂(H₂O)–PH₂", "ωB97M-V": -231.1, "PBE0-D3(BJ)": -221.3, "r²SCAN-D4": -227.9, "LC-ωPBE-D3(BJ)": -228.4, "CCSD(T)": -228.1, "ωB97M-V in C-PCM": -228.7}, {"member": "AlCl₂(H₂O)–AsH₂", "ωB97M-V": -250.9, "PBE0-D3(BJ)": -242.1, "r²SCAN-D4": -249.0, "LC-ωPBE-D3(BJ)": -247.7, "CCSD(T)": -248.5, "ωB97M-V in C-PCM": -240.1}, {"member": "AlCl₂(H₂O)–SbH₂", "ωB97M-V": -296.6, "PBE0-D3(BJ)": -286.3, "r²SCAN-D4": -298.0, "LC-ωPBE-D3(BJ)": -294.9, "CCSD(T)": -293.9, "ωB97M-V in C-PCM": -283.2}], "agreement": {"margin": 4.0, "all methods": {"on_each_member's_sign": {"agree": 4, "disagree": 0}, "on_each_pair's_order": {"agree": 6, "disagree": 0}}, "PBE0-D3(BJ) against ωB97M-V": {"on_each_member's_sign": {"agree": 4, "disagree": 0}, "on_each_pair's_order": {"agree": 6, "disagree": 0}, "mean_difference": 7.35, "mean_absolute_difference_as_percent_of_the_mean_size": 3.5, "mean_absolute_difference_in_changes_between_members_as_percent_of_their_mean_size": 2.8}, "r²SCAN-D4 against ωB97M-V": {"on_each_member's_sign": {"agree": 4, "disagree": 0}, "on_each_pair's_order": {"agree": 6, "disagree": 0}, "mean_difference": 1.25, "mean_absolute_difference_as_percent_of_the_mean_size": 0.9, "mean_absolute_difference_in_changes_between_members_as_percent_of_their_mean_size": 1.3}, "LC-ωPBE-D3(BJ) against ωB97M-V": {"on_each_member's_sign": {"agree": 4, "disagree": 0}, "on_each_pair's_order": {"agree": 6, "disagree": 0}, "mean_difference": 2.13, "mean_absolute_difference_as_percent_of_the_mean_size": 1.0, "mean_absolute_difference_in_changes_between_members_as_percent_of_their_mean_size": 0.7}, "CCSD(T) against ωB97M-V": {"on_each_member's_sign": {"agree": 4, "disagree": 0}, "on_each_pair's_order": {"agree": 6, "disagree": 0}, "mean_difference": 2.55, "mean_absolute_difference_as_percent_of_the_mean_size": 1.2, "mean_absolute_difference_in_changes_between_members_as_percent_of_their_mean_size": 0.3}, "ωB97M-V in C-PCM against ωB97M-V": {"on_each_member's_sign": {"agree": 4, "disagree": 0}, "on_each_pair's_order": {"agree": 6, "disagree": 0}, "mean_difference": 8.78, "mean_absolute_difference_as_percent_of_the_mean_size": 4.2, "mean_absolute_difference_in_changes_between_members_as_percent_of_their_mean_size": 3.3}}}, {"quantity": "the free-energy barrier at 25 °C, in kJ/mol, as the largest rise from the separate reactants, their complex or an intermediate", "methods_and_checks": ["Each cluster is a free molecule, whose name gives the bond that breaks after a dash, or as atoms 1 and 2 of its SMILES, and one step's rate isn't a film's etch rate. The functionals' values are def2-TZVPD single points by PySCF 2.15.1, in SMD water unless another continuum is named, on B3LYP-D4's structures, which a learned potential proposed, and with B3LYP-D4's vibrations. Any CCSD(T) is Psi4 1.11's DLPNO, with MP2's correction to the basis limit and ωB97M-V's solvation. The separate reactants are the cluster alone, and the etchant with its waters, each at 1 mol/L but for water, which is pure. Every method's barrier is along the path whose top is the lowest found by ωB97M-V, though it may start from a minimum beside that path, and every method's highest free energy is on that same path, which needn't be the lowest by the other methods. These calculations missed their check against measurements. ωB97M-V's barriers are 13 kJ/mol (17%) off on average for molecules in water, and order 49 of 53 clearly different pairs rightly, but its differences are about as far off as the measured ones are large. Against films' etch rates it's 27 kJ/mol (30%) off for Si, Ge and their compounds, and 44 (54%) too low for metals' oxides. It orders only 24 of 35 clear pairs of films rightly, and wrongly makes nitride faster than silica in dilute HF, and Ge slower than Si in H₂O₂.", "A metal starts with at most four neighbours here, fewer than it has in many solids, and so may react far more easily than its film. Its levels include its uptake of water, which is taken to be fast, so they aren't like for like with a nonmetal's. It can take up only the case's own few waters, which it shares with any second metal, so it may still have too few.", "The products' complex is the lowest oxidised form that was found, which may lie further steps beyond the last saddle."], "members": [{"member": "AlCl₂(H₂O)–PH₂", "note": "Oxidation in several steps. Its record lists a doubt.", "ωB97M-V": 4.1, "PBE0-D3(BJ)": 8.6, "r²SCAN-D4": 8.4, "LC-ωPBE-D3(BJ)": 13.1, "ωB97M-V in C-PCM": 5.1}, {"member": "AlCl₂(H₂O)–AsH₂", "note": "Oxidation in several steps. Its record lists a doubt.", "ωB97M-V": 8.3, "PBE0-D3(BJ)": 4.7, "r²SCAN-D4": 2.6, "LC-ωPBE-D3(BJ)": 11.1, "ωB97M-V in C-PCM": 12.0}, {"member": "AlCl₂(H₂O)–SbH₂", "note": "Oxidation in one step. Its record lists a doubt.", "ωB97M-V": 7.9, "PBE0-D3(BJ)": 21.8, "r²SCAN-D4": 22.5, "LC-ωPBE-D3(BJ)": 7.6, "ωB97M-V in C-PCM": 3.2}], "agreement": {"margin": 4.0, "all methods": {"on_each_member's_sign": {"agree": 1, "disagree": 0, "too_close_to_tell": 2}, "on_each_pair's_order": {"agree": 0, "disagree": 3}}, "PBE0-D3(BJ) against ωB97M-V": {"on_each_member's_sign": {"agree": 3, "disagree": 0}, "on_each_pair's_order": {"agree": 0, "disagree": 0, "too_close_to_tell": 3}, "mean_difference": 4.93, "mean_absolute_difference_as_percent_of_the_mean_size": 108.4, "mean_absolute_difference_in_changes_between_members_as_percent_of_their_mean_size": null}, "r²SCAN-D4 against ωB97M-V": {"on_each_member's_sign": {"agree": 2, "disagree": 0, "too_close_to_tell": 1}, "on_each_pair's_order": {"agree": 0, "disagree": 1, "too_close_to_tell": 2}, "mean_difference": 4.4, "mean_absolute_difference_as_percent_of_the_mean_size": 121.2, "mean_absolute_difference_in_changes_between_members_as_percent_of_their_mean_size": null}, "LC-ωPBE-D3(BJ) against ωB97M-V": {"on_each_member's_sign": {"agree": 3, "disagree": 0}, "on_each_pair's_order": {"agree": 0, "disagree": 0, "too_close_to_tell": 3}, "mean_difference": 3.83, "mean_absolute_difference_as_percent_of_the_mean_size": 59.6, "mean_absolute_difference_in_changes_between_members_as_percent_of_their_mean_size": null}, "ωB97M-V in C-PCM against ωB97M-V": {"on_each_member's_sign": {"agree": 2, "disagree": 0, "too_close_to_tell": 1}, "on_each_pair's_order": {"agree": 1, "disagree": 0, "too_close_to_tell": 2}, "mean_difference": 0.0, "mean_absolute_difference_as_percent_of_the_mean_size": 46.3, "mean_absolute_difference_in_changes_between_members_as_percent_of_their_mean_size": null}}}, {"quantity": "the path's highest free energy above the separate reactants at 25 °C, in kJ/mol", "methods_and_checks": ["Each cluster is a free molecule, whose name gives the bond that breaks after a dash, or as atoms 1 and 2 of its SMILES, and one step's rate isn't a film's etch rate. The functionals' values are def2-TZVPD single points by PySCF 2.15.1, in SMD water unless another continuum is named, on B3LYP-D4's structures, which a learned potential proposed, and with B3LYP-D4's vibrations. Any CCSD(T) is Psi4 1.11's DLPNO, with MP2's correction to the basis limit and ωB97M-V's solvation. The separate reactants are the cluster alone, and the etchant with its waters, each at 1 mol/L but for water, which is pure. Every method's barrier is along the path whose top is the lowest found by ωB97M-V, though it may start from a minimum beside that path, and every method's highest free energy is on that same path, which needn't be the lowest by the other methods. These calculations missed their check against measurements. ωB97M-V's barriers are 13 kJ/mol (17%) off on average for molecules in water, and order 49 of 53 clearly different pairs rightly, but its differences are about as far off as the measured ones are large. Against films' etch rates it's 27 kJ/mol (30%) off for Si, Ge and their compounds, and 44 (54%) too low for metals' oxides. It orders only 24 of 35 clear pairs of films rightly, and wrongly makes nitride faster than silica in dilute HF, and Ge slower than Si in H₂O₂.", "A metal starts with at most four neighbours here, fewer than it has in many solids, and so may react far more easily than its film. Its levels include its uptake of water, which is taken to be fast, so they aren't like for like with a nonmetal's. It can take up only the case's own few waters, which it shares with any second metal, so it may still have too few.", "The products' complex is the lowest oxidised form that was found, which may lie further steps beyond the last saddle."], "members": [{"member": "AlCl₂(H₂O)–PH₂", "ωB97M-V": 1.3, "PBE0-D3(BJ)": -5.9, "r²SCAN-D4": -3.8, "LC-ωPBE-D3(BJ)": -3.4, "ωB97M-V in C-PCM": -8.5}, {"member": "AlCl₂(H₂O)–AsH₂", "ωB97M-V": 7.9, "PBE0-D3(BJ)": -12.5, "r²SCAN-D4": -11.6, "LC-ωPBE-D3(BJ)": 5.3, "ωB97M-V in C-PCM": 5.1}, {"member": "AlCl₂(H₂O)–SbH₂", "ωB97M-V": 7.9, "PBE0-D3(BJ)": 11.7, "r²SCAN-D4": 11.7, "LC-ωPBE-D3(BJ)": 5.6, "ωB97M-V in C-PCM": -5.0}], "agreement": {"margin": 4.0, "all methods": {"on_each_member's_sign": {"agree": 0, "disagree": 2, "too_close_to_tell": 1}, "on_each_pair's_order": {"agree": 0, "disagree": 2, "too_close_to_tell": 1}}, "PBE0-D3(BJ) against ωB97M-V": {"on_each_member's_sign": {"agree": 1, "disagree": 1, "too_close_to_tell": 1}, "on_each_pair's_order": {"agree": 1, "disagree": 1, "too_close_to_tell": 1}, "mean_difference": -7.93, "mean_absolute_difference_as_percent_of_the_mean_size": 183.6, "mean_absolute_difference_in_changes_between_members_as_percent_of_their_mean_size": 366.7}, "r²SCAN-D4 against ωB97M-V": {"on_each_member's_sign": {"agree": 1, "disagree": 1, "too_close_to_tell": 1}, "on_each_pair's_order": {"agree": 1, "disagree": 1, "too_close_to_tell": 1}, "mean_difference": -6.93, "mean_absolute_difference_as_percent_of_the_mean_size": 166.1, "mean_absolute_difference_in_changes_between_members_as_percent_of_their_mean_size": 353.0}, "LC-ωPBE-D3(BJ) against ωB97M-V": {"on_each_member's_sign": {"agree": 2, "disagree": 0, "too_close_to_tell": 1}, "on_each_pair's_order": {"agree": 2, "disagree": 0, "too_close_to_tell": 1}, "mean_difference": -3.2, "mean_absolute_difference_as_percent_of_the_mean_size": 56.1, "mean_absolute_difference_in_changes_between_members_as_percent_of_their_mean_size": 36.4}, "ωB97M-V in C-PCM against ωB97M-V": {"on_each_member's_sign": {"agree": 1, "disagree": 1, "too_close_to_tell": 1}, "on_each_pair's_order": {"agree": 1, "disagree": 0, "too_close_to_tell": 2}, "mean_difference": -8.5, "mean_absolute_difference_as_percent_of_the_mean_size": 149.1, "mean_absolute_difference_in_changes_between_members_as_percent_of_their_mean_size": 153.0}}}]}